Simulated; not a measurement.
{"step": "Ru(CH3NC(CH3)NCH2)(Me-amd)(CO)2* → Ru(Me-amd)(CO)2* + CH3NC(CH3)NCH2*", "abbreviations": {"Me-amd": "N,N'-dimethylacetamidinate, C4H9N2"}, "face": "Ru(10-11)", "about": "Part of a network of reactions for the thermal atomic layer deposition of Ru on itself. The slab was cut from the crystal at rev-vdW-DF2's lattice (a = 2.711, c = 4.276 Å), and is 6.5 Å thick, with its lowest 50% of atoms held. In rev-vdW-DF2 its surface energy is 10% above that of the lowest face that was tried, (0001). In rev-vdW-DF2's tests of this slab with Cl, CO and an adatom, a finer k-mesh than the energies' moved an energy of adsorption by up to 0.02 eV (1.0%), a wider cell (where the site was the same) by 0.008 eV (0.4%), and more held layers by 0.09 eV (4.8%), where the percentages are of those energies' mean size.", "method": "Plane-wave PAW DFT in our DFT code. rev-vdW-DF2 made the structures and vibrations, from starts that learned potentials proposed, and r²SCAN+rVV10, optB88-vdW and RPBE are single points on those structures. optB88-vdW is close kin to rev-vdW-DF2, so their agreement shows little, and RPBE has no dispersion, so it binds large fragments too weakly. A star marks what is adsorbed. Each fragment is alone in its cell on a clean face, where a film that grows is crowded and rough. Energies are electronic, with no zero-point energy unless they say so. The slab is Ru96, with its lowest 48 atoms held, in a cell of 1.59 nm² by 25 Å, with a dipole correction. Its k-mesh is 2×2 shifted for structures and 2×2 shifted for energies, which are extrapolated from a Gaussian smearing of 0.2 eV. Each energy had a search for lower electronic states. rev-vdW-DF2's also tested for a magnet, and the other methods have spin only where it found one. Wavenumbers are with the slab held still, so by the reduced mass the stretch of a bond to one of its atoms is too low, by up to about half where that atom is much the lighter. Reactants and products are each at their lowest found, and apart, from runs that aren't among those timed here. Atoms count as bonded within 1.22 times the sum of their covalent radii plus 0.1 Å, and hollows of different stacking aren't told apart.", "search": "The learned potential PET-MAD began 32 scans, and refined the lowest, which it also tried at 24 other places. Another learned potential climbed from 32 copies of the lowest tops. DFT tried 2 of the lowest paths, and a lower one may exist. Moves between sites and conformers are taken to be faster than the step. One calculator jumped between all these structures, which is the likely cause of any warning on its trajectory's energy.", "known_errors": ["Against 15 barriers of small molecules on Ru, Rh, Ir and NiAl, derived from measurements (three are those of functionals that match molecular beams, one of them RPBE), the mean absolute error was 0.41 eV (46% of the mean size) in rev-vdW-DF2, 0.50 (55%) in r²SCAN+rVV10, 0.35 (39%) in optB88-vdW and 0.16 (18%) in RPBE. On average rev-vdW-DF2 put the 7 from the gas 0.56 eV (77%) too low, the 5 splittings on the surface 0.29 eV (31%) too low and the 3 recombinations 0.28 eV (22%) too high. In rev-vdW-DF2, 29 differences between them of over 0.2 eV (0.87 on average) were 58% off, and 86% had the right sign. So rev-vdW-DF2 missed our pass mark (0.2 eV and 25%, with differences under 50% off and 85% right in sign). RPBE met it. Trends between faces are barely tested. No measured case had a halogen, a precursor or a large ligand, or was on Mo or a silicide.", "In all 26 whole reactions that were checked against tabulated enthalpies (of metal halides, carbonyls and RuO₄), all four methods put the way from the gaseous precursor to the film too far uphill, by a mean 1.6 to 1.9 eV a molecule (47% to 57% of the mean size). Their spread doesn't show this error, and how it's shared among the steps is unknown.", "A random 162 steps were searched again on PET-MAD alone, about three times as hard and from another seed. In rev-vdW-DF2 its top was over 0.1 eV lower (about 14% of a typical barrier) in 24, and that much higher in 11. Only 10 of the lower ones were converged saddles that lead to the products, and those were at most 0.5 eV lower.", "As a test of the program alone, VASP made r²SCAN+rVV10 single points on the same structures for 1099 steps of smaller fragments without spin. Its barriers differed from our DFT code's by a mean 0.004 eV (0.6% of their mean size), and by at most 0.03."], "outcome": "The top is a saddle that was converged on DFT's forces, with a negative curvature along its mode. DFT relaxations from its two sides gave the structures before and after it. Those could stop at 0.05 eV/Å, so either may be a shelf and no true minimum.", "top_above_the_reactants_eV": {"rev-vdW-DF2": 0.1, "r²SCAN+rVV10": 0.18, "optB88-vdW": -0.04, "RPBE": -0.39, "range": "0.57 eV, 321% of their mean size (0.22 eV without RPBE)"}, "reaction_energy_eV": {"rev-vdW-DF2": -0.95, "r²SCAN+rVV10": -0.93, "optB88-vdW": -0.95, "RPBE": -1.57, "range": "0.64 eV, 58% of their mean size (0.02 eV without RPBE)", "signs": "agree"}, "rates": {"about": "By transition-state theory, at kT/h over the highest in free energy of the top and the two sides, with no tunnelling, diffusion or count of equivalent paths. Where two fragments meet, a constant is per site, and is to be multiplied by both coverages. The adsorbate's atoms vibrate harmonically on a rigid slab, with imaginary modes and those under 50 cm⁻¹ raised to that, which understates the entropy of what is loosely bound.", "°C": [200, 300, 400], "forward": {"rev-vdW-DF2_zero_point_change_to_the_top_eV": 0.0, "rev-vdW-DF2_prefactor_over_the_top_at_300_°C_per_s": "3.6e+13", "log10_rate_constant_per_s": {"rev-vdW-DF2": [12.4, 12.6, 12.8], "r²SCAN+rVV10": [11.5, 11.9, 12.2], "optB88-vdW": [13.0, 13.1, 13.1], "RPBE": [13.0, 13.1, 13.1], "range": [1.5, 1.2, 0.9], "range_without_RPBE": [1.5, 1.2, 0.9]}}, "backward": {"rev-vdW-DF2_zero_point_change_to_the_top_eV": 0.09, "rev-vdW-DF2_prefactor_over_the_top_at_300_°C_per_s": "4.5e+11", "log10_rate_constant_per_s": {"rev-vdW-DF2": [-0.4, 1.6, 3.1], "r²SCAN+rVV10": [-1.1, 1.1, 2.6], "optB88-vdW": [0.1, 2.0, 3.4], "RPBE": [-6.4, -3.4, -1.2], "range": [6.5, 5.4, 4.6], "range_without_RPBE": [1.2, 0.9, 0.8]}}}, "in_rev-vdW-DF2": {"apart": {"Ru(CH3NC(CH3)NCH2)(Me-amd)(CO)2*": "Ru to 4 Ru; C to 1 Ru (×4); N to 1 Ru (×2); N to 2 Ru (×2)", "Ru(Me-amd)(CO)2*": "Ru to 4 Ru; N to 1 Ru (×2); C to 1 Ru (×3)", "CH3NC(CH3)NCH2*": "C to 2 Ru; N to 2 Ru; N to 1 Ru"}, "along_the_path": {"before": {"eV_against_the_top_on_the_structures_mesh": -0.07, "parting_Ru1–N5_Å": 2.25, "bonded": "Ru to 4 Ru; C to 1 Ru (×3); N to 1 Ru (×4)"}, "top": {"eV_against_the_top_on_the_structures_mesh": 0.0, "parting_Ru1–N5_Å": 2.65, "bonded": "Ru to 4 Ru; C to 1 Ru (×3); N to 1 Ru (×4)"}, "after": {"eV_against_the_top_on_the_structures_mesh": -0.46, "parting_Ru1–N5_Å": 3.48, "bonded": "Ru to 4 Ru; C to 1 Ru (×3); N to 2 Ru; N to 1 Ru (×3)"}}, "at_the_top": {"bonds_to_the_slab_Å": {"Ru1–Ru(s)": [2.67, 2.75, 2.86, 2.91], "C2–Ru(s)": [2.17], "N5–Ru(s)": [2.02], "N11–Ru(s)": [2.08], "N20–Ru(s)": [2.11], "C21–Ru(s)": [2.12], "N26–Ru(s)": [2.09], "C33–Ru(s)": [2.01]}, "own_bonds_Å": {"C2–N5": 1.46, "N5–C6": 1.37, "C6–C7": 1.5, "C6–N11": 1.33, "N11–C12": 1.47, "Ru1–N20": 2.04, "C16–N20": 1.46, "N20–C21": 1.48, "C21–C22": 1.51, "Ru1–N26": 2.09, "C21–N26": 1.48, "N26–C27": 1.47, "Ru1–C31": 1.88, "C31–O32": 1.17, "Ru1–C33": 2.1, "C33–O34": 1.19}, "bader_charge_e": -1.08, "bader_charges_e": {"Ru1": 0.77, "C2": 0.13, "N5": -1.06, "C6": 0.96, "C7": 0.02, "N11": -1.09, "C12": 0.32, "C16": 0.32, "N20": -0.93, "C21": 0.42, "C22": 0.01, "N26": -0.95, "C27": 0.32, "C31": 0.86, "O32": -1.12, "C33": 0.69, "O34": -1.12}, "work_function_eV": {"clean": 5.2, "with_it": 4.31}, "d_band_centre_of_the_bonded_atoms_when_clean_eV": -1.38, "largest_move_of_a_slab_atom_Å": 0.11, "wavenumbers_cm-1": "111i 50 63 69 79 102 108 111 122 133 137 154 165 181 188 199 206 227 265 273 279 293 301 307 315 323 329 342 352 377 399 414 439 458 478 482 486 511 524 525 528 549 625 647 654 727 816 821 925 979 1001 1006 1011 1045 1066 1069 1074 1080 1107 1108 1114 1118 1130 1134 1189 1292 1343 1347 1372 1379 1383 1392 1398 1400 1406 1410 1417 1423 1424 1435 1437 1441 1457 1711 1916 2828 2840 2889 2904 2936 2940 2944 2949 2965 2998 3000 3006 3009 3018 3037 3038 3061", "structure_Å": "Ru1 0.00 0.00 1.93; C2 -2.94 1.64 1.85; H3 -2.18 2.22 2.40; H4 -3.95 1.85 2.23; N5 -2.64 0.20 1.84; C6 -3.37 -0.68 2.60; C7 -3.88 -0.24 3.94; H8 -3.52 -0.92 4.73; H9 -3.53 0.77 4.17; H10 -4.98 -0.26 3.96; N11 -3.59 -1.91 2.13; C12 -4.19 -2.89 3.03; H13 -4.14 -3.88 2.56; H14 -3.66 -2.93 4.00; H15 -5.25 -2.65 3.23; C16 2.96 0.39 2.73; H17 4.00 0.09 2.49; H18 2.88 1.47 2.56; H19 2.76 0.17 3.79; N20 2.01 -0.31 1.87; C21 1.98 -1.79 1.95; C22 2.71 -2.43 3.11; H23 2.32 -2.09 4.09; H24 3.79 -2.20 3.06; H25 2.62 -3.52 3.06; N26 0.52 -2.02 1.87; C27 -0.06 -3.05 2.74; H28 -1.14 -3.09 2.55; H29 0.13 -2.82 3.80; H30 0.37 -4.05 2.52; C31 -0.38 0.10 3.77; O32 -0.62 0.21 4.90; C33 0.30 2.07 2.00; O34 0.68 2.88 2.79; Ru(s) 1.90 0.12 -0.19; Ru(s) 0.12 -1.99 -0.19; Ru(s) -0.16 1.88 0.05; Ru(s) -1.94 -0.26 0.01; Ru(s) -2.80 2.22 -0.23; Ru(s) -3.62 -2.35 0.09; Ru(s) 2.74 -2.39 0.06"}}, "notes": ["Whatever has over nine atoms other than H is in a wider cell than the rest. Each energy is taken against its own cell's clean slab.", "In optB88-vdW, RPBE the top lies below the reactants or the products, so the barrier is only the rise to the higher of those."], "run_times": ["a search for a fragment's poses with the learned potential PET-MAD (130 atoms): 1,591 s on 16 vCPUs (AMD EPYC).", "a search for a step's saddles with the learned potential PET-MAD (130 atoms): 2,100 s on 16 vCPUs (AMD EPYC).", "rev-vdW-DF2 search for a saddle and its ends in our DFT code, with the learned potential PET-MAD choosing the steps (130 atoms): 1,131 s on 16 vCPUs (AMD EPYC).", "rev-vdW-DF2 relaxation of a slab in our DFT code (96 atoms): 107 s on 16 vCPUs (Intel Xeon).", "rev-vdW-DF2 single point on a slab in our DFT code, with a search for lower electronic states, 3 runs (96 to 130 atoms): 45 to 1,055 s each on 16 vCPUs (AMD EPYC, Intel Xeon).", "r²SCAN+rVV10 single point on a slab in our DFT code, with a search for lower electronic states, 2 runs (96 to 130 atoms): 396 to 422 s each on 16 vCPUs (Intel Xeon).", "optB88-vdW single point on a slab in our DFT code, with a search for lower electronic states, 2 runs (96 to 130 atoms): 58 to 89 s each on 16 vCPUs (AMD EPYC).", "RPBE single point on a slab in our DFT code, with a search for lower electronic states, 2 runs (96 to 130 atoms): 39 to 109 s each on 16 vCPUs (AMD EPYC).", "searches for saddles and their ends with a learned potential, and not DFT (130 atoms): 31 s on one shared H100.", "rev-vdW-DF2 force constants of an adsorbate by finite differences in our DFT code, 6 runs (130 atoms): 1,181 to 1,773 s each on 16 vCPUs (AMD EPYC, Intel Xeon)."]}